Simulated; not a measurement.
{"formula": "Pb3PuO6", "space_group": "R-3", "property": "a calculation that gave no result", "of": {"calculation": "relaxation and ground state"}, "method": {"name": "r²SCAN", "program": "dft"}, "structure": {"left_out_as_possibly_compressed": true, "relaxed_in": null, "starting_structure": "a calculated one from the Alexandria database"}, "notes_on_the_results": {"notes": ["The electrons settled in another state when the bands were calculated."]}, "run_times": {"relaxation_and_ground_state": ["The learned potential PET-OMat, first guess at the structure, which DFT may not use (20 atoms): 9 s on 4 vCPUs (Intel Xeon).", "r²SCAN single point, 4 runs (20 atoms, 32 k-points): from 40 s (spin-polarised, light settings) to 7.9 min (spin-polarised) on 4 vCPUs (Intel Xeon), summing to 10 min.", "r²SCAN single point, 14 runs (spin-polarised): from 33 s (20 atoms, 32 k-points, light settings) to 44 min (80 atoms, 32 k-points) on 16 vCPUs, summing to 1.8 h.", "r²SCAN single point, 9 runs (spin-polarised): from 15 min (40 atoms, 64 k-points) to 1.9 h (80 atoms, 36 k-points) on 32 vCPUs (Intel Xeon), summing to 6.4 h.", "r²SCAN relaxation, 5 runs: from 8 s (20 atoms, 54 k-points, 2 steps) to 24 min (80 atoms, 8 k-points, spin-polarised, 2 steps) on 16 vCPUs, summing to 51 min.", "r²SCAN relaxation, 3 runs (spin-polarised, 2 steps): from 6.8 min (40 atoms, 18 k-points) to 52 min (80 atoms, 8 k-points) on 32 vCPUs (Intel Xeon), summing to 68 min.", "r²SCAN relaxation, with its SCF unconverged (40 atoms, 18 k-points, spin-polarised): 5.8 min on 16 vCPUs (Intel Xeon).", "r²SCAN single point with band energies, 5 runs (20 atoms, 54 k-points, bands at 35 k-points, spin-polarised): 15 s to 1.8 min each on 16 vCPUs, summing to 4.0 min.", "Together these used 287 vCPU-hours."]}}